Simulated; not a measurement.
{"series": "Capture at the levels of F_O–v_In in bixbyite In₂O₃", "what_changes": "the charge", "about": "These values are gathered from the members' own records, and the series may have further members that aren't given here. A pair of members is compared in the methods that have both. The methods disagree on it if two put it in opposite orders, each by more than any stated margin, and it's otherwise too close to tell if one is within that margin. Signs are counted likewise. A percentage is null where the mean size is within the margin. Agreement between methods doesn't show that they're right.", "quantities": [{"quantity": "the level above the valence band, in eV", "methods_and_checks": ["DFT, in supercells of 120 to 224 sites, with the screened hybrid HSE06, r²SCAN with 1/ε∞ of exact exchange (DD-r²SCAN), the middle-range hybrid HISS and plain r²SCAN. Each has its own band edges and its own curves, along the line between the two charges' minima. A small v is a vacancy. HSE06's levels passed their lab check, missing 55 measured ones, mostly in Si, Ge and GaN, by 0.13 eV on average (10% of the gap), while HISS's and r²SCAN's failed it. HSE06's differences within a host missed by 0.14 eV, nearly their own mean size, its only three in oxides were about 0.4 eV too shallow, and no gate oxide or silicon nitride was checked."], "members": [{"member": "(+2/+1)", "note": "It lies on site 2 of In's 2 kinds (6 O at a mean 2.19 Å in the crystal). Its own record has further notes. It's outside the gap in r²SCAN."}, {"member": "(+1/0)", "note": "It lies on site 2 of In's 2 kinds (6 O at a mean 2.19 Å in the crystal). 0 is never the stable charge. Its own record has further notes.", "HSE06": 1.88, "DD-r²SCAN": 2.33, "HISS": 2.36, "r²SCAN": 1.06}, {"member": "(-1/-2)", "note": "It lies on site 2 of In's 2 kinds (6 O at a mean 2.19 Å in the crystal). -1 is never the stable charge.", "HSE06": 1.64, "DD-r²SCAN": 2.23, "HISS": 2.17}]}, {"quantity": "the mean of the two charges' relaxation energies, in eV", "methods_and_checks": ["DFT, in supercells of 120 to 224 sites, with the screened hybrid HSE06, r²SCAN with 1/ε∞ of exact exchange (DD-r²SCAN), the middle-range hybrid HISS and plain r²SCAN. Each has its own band edges and its own curves, along the line between the two charges' minima. A small v is a vacancy. These missed their lab check: 20 in HSE06, mostly in GaN, were too large by 0.17 eV on average (53% of their mean), as an offset and not a factor, though changes within a host were good to 28%."], "members": [{"member": "(+2/+1)", "note": "It lies on site 2 of In's 2 kinds (6 O at a mean 2.19 Å in the crystal). Its own record has further notes. r²SCAN's rests on an extended curve.", "HSE06": 0.99, "DD-r²SCAN": 1.12, "HISS": 1.23, "r²SCAN": 0.56}, {"member": "(+1/0)", "note": "It lies on site 2 of In's 2 kinds (6 O at a mean 2.19 Å in the crystal). 0 is never the stable charge. Its own record has further notes.", "HSE06": 1.43, "DD-r²SCAN": 1.52, "HISS": 1.61, "r²SCAN": 1.1}, {"member": "(-1/-2)", "note": "It lies on site 2 of In's 2 kinds (6 O at a mean 2.19 Å in the crystal). -1 is never the stable charge.", "HSE06": 1.08, "DD-r²SCAN": 1.21, "HISS": 1.32, "r²SCAN": 0.68}], "agreement": {"margin": 0.03, "all methods": {"on_each_member's_sign": {"agree": 3, "disagree": 0}, "on_each_pair's_order": {"agree": 3, "disagree": 0}}, "DD-r²SCAN against HSE06": {"on_each_member's_sign": {"agree": 3, "disagree": 0}, "on_each_pair's_order": {"agree": 3, "disagree": 0}, "mean_difference": 0.117, "mean_absolute_difference_as_percent_of_the_mean_size": 10.0, "mean_absolute_difference_in_changes_between_members_as_percent_of_their_mean_size": 9.1}, "HISS against HSE06": {"on_each_member's_sign": {"agree": 3, "disagree": 0}, "on_each_pair's_order": {"agree": 3, "disagree": 0}, "mean_difference": 0.22, "mean_absolute_difference_as_percent_of_the_mean_size": 18.9, "mean_absolute_difference_in_changes_between_members_as_percent_of_their_mean_size": 13.6}, "r²SCAN against HSE06": {"on_each_member's_sign": {"agree": 3, "disagree": 0}, "on_each_pair's_order": {"agree": 3, "disagree": 0}, "mean_difference": -0.387, "mean_absolute_difference_as_percent_of_the_mean_size": 33.1, "mean_absolute_difference_in_changes_between_members_as_percent_of_their_mean_size": 22.7}}}, {"quantity": "the classical barrier to capturing an electron, in eV, where the level is in the gap and the curves give one under 2.5", "methods_and_checks": ["DFT, in supercells of 120 to 224 sites, with the screened hybrid HSE06, r²SCAN with 1/ε∞ of exact exchange (DD-r²SCAN), the middle-range hybrid HISS and plain r²SCAN. Each has its own band edges and its own curves, along the line between the two charges' minima. A small v is a vacancy. These missed their lab check: half of 16 in HSE06 were 0.12 to 2.3 eV where the measured activation energy is under 0.09, so a high one doesn't show that the real capture is slow."], "members": [{"member": "(+2/+1)", "note": "It lies on site 2 of In's 2 kinds (6 O at a mean 2.19 Å in the crystal). Its own record has further notes."}, {"member": "(+1/0)", "note": "It lies on site 2 of In's 2 kinds (6 O at a mean 2.19 Å in the crystal). 0 is never the stable charge. Its own record has further notes.", "HISS": 0.03, "r²SCAN": 0.09}, {"member": "(-1/-2)", "note": "It lies on site 2 of In's 2 kinds (6 O at a mean 2.19 Å in the crystal). -1 is never the stable charge.", "HSE06": 0.01, "DD-r²SCAN": 0.0, "HISS": 0.0, "r²SCAN": 0.01}]}, {"quantity": "the classical barrier to capturing a hole, in eV, where the level is in the gap and the curves give one under 2.5", "methods_and_checks": ["DFT, in supercells of 120 to 224 sites, with the screened hybrid HSE06, r²SCAN with 1/ε∞ of exact exchange (DD-r²SCAN), the middle-range hybrid HISS and plain r²SCAN. Each has its own band edges and its own curves, along the line between the two charges' minima. A small v is a vacancy. These missed their lab check: half of 16 in HSE06 were 0.12 to 2.3 eV where the measured activation energy is under 0.09, so a high one doesn't show that the real capture is slow."], "members": [{"member": "(+2/+1)", "note": "It lies on site 2 of In's 2 kinds (6 O at a mean 2.19 Å in the crystal). Its own record has further notes. HSE06's and DD-r²SCAN's rest on an extended curve.", "HSE06": 0.04, "DD-r²SCAN": 0.0, "HISS": 0.0}, {"member": "(+1/0)", "note": "It lies on site 2 of In's 2 kinds (6 O at a mean 2.19 Å in the crystal). 0 is never the stable charge. Its own record has further notes. HSE06's, DD-r²SCAN's and r²SCAN's rest on an extended curve.", "HSE06": 0.05, "r²SCAN": 0.0}, {"member": "(-1/-2)", "note": "It lies on site 2 of In's 2 kinds (6 O at a mean 2.19 Å in the crystal). -1 is never the stable charge. HSE06's, DD-r²SCAN's, HISS's and r²SCAN's rest on an extended curve."}]}]}